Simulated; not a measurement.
{"formula": "Ba4Zr3TiO12", "space_group": "I4mm", "property": "core-level binding energy in X-ray photoemission", "of": {"line": "Ti 2p3/2"}, "method": {"name": "HSE06 without the valence electrons' spin–orbit coupling, with a core electron taken out of one atom in a supercell of 40 atoms, and the valence electrons relaxed (ΔSCF)", "program": "dft", "known_error": "In our tests without moments, this calculation in HSE06 missed 25 measured lines of B to Ti by 0.45 eV on average, mostly on the low side."}, "notes": ["The hole leaves the supercell charged. The DFT code adds 0.52 eV for its periodic images, with the electrons' permittivity of 4.7 to 4.8 that it gives in r²SCAN.", "Counted from the valence band's top, an energy tells as much of that top as of the atom's charge, and a spectrum that is counted from the Fermi level would lie higher.", "The energies are the calculation's own, with no measured line to set their scale. In the supercell, the DFT code's search for a lower state of the electrons was off. Satellites, vibrations and surfaces are left out.", "The remaining notes are on the crystal's structure and ground state.", "In a wide-gap oxide of Ti, V, Nb, Ta, Mo or W, the gap in r²SCAN is typically 0 to 15% below the measured edge of absorption, by our tests."], "values": {"binding_energy_from_the_valence_band_top_eV": 455.58, "counted_from": "the valence band's top"}, "structure": {"cell": {"a": 8.302, "c": 8.323}, "sites": [["Ba", "8c", 0.2495, 0.2495, 0], ["Zr", "2a", 0, 0, 0.2465], ["Zr", "4b", 0, 0.5, 0.2521], ["Ti", "2a", 0, 0, 0.7446], ["O", "2a", 0, 0, -0.0012], ["O", "2a", 0, 0, 0.5141], ["O", "4b", 0, 0.5, 0.0032], ["O", "8d", 0.2421, 0, 0.7533], ["O", "8d", 0.25, 0, 0.2558]], "relaxed_in": "r²SCAN", "starting_structure": "an ordered model of a disordered alloy, made by putting other elements into a structure from the Materials Project or the Crystallography Open Database and relaxing it with the learned potential PET-OMat"}, "ground_state": {"method": "r²SCAN", "program": "dft", "energy_above_hull_meV_per_atom": 10, "magnetic_order": "none"}, "notes_on_the_results": {"notes": ["The same calculation in plain r²SCAN gives 458.34 eV. Part of that difference is the core's own, and alike in all of the element's crystals."]}, "run_times": {"this_property": ["HSE06 single point (20 atoms, 16 k-points): 22 s on 16 vCPUs (AMD EPYC).", "r²SCAN DFPT permittivity and Born charges with their ground state (20 atoms, 32 k-points, further k-points of its own for the field's response): 21 s on 16 vCPUs (AMD EPYC).", "pydefect, image-charge correction: 3 s on 4 vCPUs (AMD EPYC).", "HSE06 ΔSCF core-level binding energy from a ground state and a spin-polarised core-hole run (40 atoms, 8 k-points): 8.8 min on 16 vCPUs (AMD EPYC).", "r²SCAN single point (20 atoms, 16 k-points): 10 s on 4 vCPUs (AMD EPYC).", "r²SCAN ΔSCF core-level binding energy from a ground state and a spin-polarised core-hole run (40 atoms, 8 k-points): 29 s on 16 vCPUs (AMD EPYC).", "Together these used 2.7 vCPU-hours."]}}